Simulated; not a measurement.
{"material": "amorphous Ba₀.₅Si₀.₅O₁.₂₉N₀.₁₄ on GaN", "family": "amorphous insulators on GaN and silicon carbide", "design": {"channel": "GaN", "host": "Ba", "guest": "Si", "share": 0.5, "nitrogen": 0.1}, "what": "one periodic stack of amorphous Ba₀.₅Si₀.₅O₁.₂₉N₀.₁₄ and GaN(0001), with two interfaces", "formula": "Ba23Ga120H18N128O66Si23", "method": "Quenched from the melt with the learned potential PET-MAD, and partly relaxed in r²SCAN with the channel's inner planes held. The barriers use this stack's line-up, HSE06 edges for the channel, and dielectric-dependent PBE0 edges for the vibrating glass. The channel is two mirrored halves, whose backs are capped with hydrogen and face each other across a gap.", "check_against_measurements": {"summary": "Barriers for holes were compared with 18 photoemission values from three groups, mostly of simple oxides on GaN. A change of insulator within one group's values was 0.63 eV off, against 1.03 eV for predicting no change, but among the metal oxides alone it was hardly better than predicting no change. Barriers for electrons failed the same check (1.6 eV off, no better than no change), and oxynitrides, the interface's own dipole and the other properties are unchecked.", "properties": {"barrier for holes": {"bar": "missed, with an error in a change of 0.63 eV, where 0.5 was allowed and predicting no change gives 1.03", "least_change_taken_as_resolved": "0.65 eV"}}, "failed": {"barrier for electrons": "an error in a change of 1.63 eV, against a bar of 0.50 and 1.60 for predicting no change"}}, "known_limit": "Against 12 measured cases on GaN and SiC, ten of this method's conduction edges were within about 0.8 eV, as often high as low. MgO's was about 3 eV too low, and that of an oxide of Al and Ti 1.5 eV too high. So a change in the barrier for electrons between insulators was no better than predicting none.", "caveats": ["By our own rule, a cell is partly crystallised if its cations' strongest Bragg peak is over half a perfect crystal's. Glassy ones have 0.15 to 0.4 of it, and some lie between.", "The hybrid's gaps of these glasses can miss those of real films by about 2 eV either way. Silica's is 9.9 eV against a measured 8.9 (Afanas'ev and Stesmans, 2000), and MgO's barriers on GaN are 2.3 eV for holes and 0.1 for electrons, against a measured 1.2 and 2.8 (Supardan and colleagues, 2019)."], "against_photoemission": "This very pair wasn't compared. In the check's SiO₂ on GaN, the barrier for holes is within 0.1 eV of the median of 2 series of measurements (whose values span 1.2 eV). Nitrogen moves the valence edge, and this design may miss by another amount.", "quench_ps": 14.1, "partly_crystallised": false, "strongest_bragg_peak_of_the_cations": 0.152, "barriers_ev": {"electrons": 1.918, "holes": 0.876}, "r2scan_gap_at_one_k_point_ev": 0.779, "largest_force_left_ev_angstrom": 0.211, "structure_from_learned_potential": {"lattice_angstrom": [[9.567, 5.524, 0.0], [-9.567, 5.524, 0.0], [0.0, 0.0, 50.662]], "sites_fractional": [["Ga", 0.9917, 0.4974, 0.5548], ["Ga", 0.1609, 0.8326, 0.5543], ["Ga", 0.0017, 0.002, 0.5561], ["Ga", 0.1723, 0.3297, 0.5575], ["Ga", 0.3304, 0.6671, 0.5538], ["Ga", 0.3536, 0.1811, 0.5549], ["Ga", 0.498, 0.5013, 0.5412], ["Ga", 0.6642, 0.8367, 0.5519], ["Ga", 0.4955, 0.9984, 0.552], ["Ga", 0.6383, 0.3206, 0.5569], ["Ga", 0.8301, 0.6645, 0.5528], ["Ga", 0.8314, 0.1677, 0.5584], ["N", 0.162, 0.6648, 0.542], ["N", 0.3278, 0.9992, 0.5417], ["N", 0.1743, 0.1674, 0.5427], ["N", 0.3291, 0.5009, 0.5408], ["N", 0.4955, 0.8309, 0.5395], ["N", 0.5, 0.3386, 0.5361], ["N", 0.6673, 0.6703, 0.5404], ["N", 0.834, 0.0037, 0.5423], ["N", 0.6648, 0.1678, 0.5425], ["N", 0.8201, 0.4896, 0.5425], ["N", 0.9958, 0.8329, 0.541], ["N", 0.0031, 0.3338, 0.544], ["Ga", 0.1655, 0.6666, 0.5031], ["Ga", 0.3319, 0.9998, 0.503], ["Ga", 0.1683, 0.167, 0.504], ["Ga", 0.3277, 0.4995, 0.5016], ["Ga", 0.4992, 0.8331, 0.5019], ["Ga", 0.5003, 0.3302, 0.4994], ["Ga", 0.6708, 0.6707, 0.501], ["Ga", 0.835, 0.0025, 0.5035], ["Ga", 0.6679, 0.1676, 0.5037], ["Ga", 0.8306, 0.4971, 0.5036], ["Ga", 0.0004, 0.8347, 0.5028], ["Ga", 0.9999, 0.3326, 0.5044], ["N", 0.0, 0.5, 0.4899], ["N", 0.1667, 0.8333, 0.4899], ["N", 0.0, 0.0, 0.4899], ["N", 0.1667, 0.3333, 0.4899], ["N", 0.3333, 0.6667, 0.4899], ["N", 0.3333, 0.1667, 0.4899], ["N", 0.5, 0.5, 0.4899], ["N", 0.6667, 0.8333, 0.4899], ["N", 0.5, 0.0, 0.4899], ["N", 0.6667, 0.3333, 0.4899], ["N", 0.8333, 0.6667, 0.4899], ["N", 0.8333, 0.1667, 0.4899], ["Ga", 0.0, 0.5, 0.4513], ["Ga", 0.1667, 0.8333, 0.4513], ["Ga", 0.0, 0.0, 0.4513], ["Ga", 0.1667, 0.3333, 0.4513], ["Ga", 0.3333, 0.6667, 0.4513], ["Ga", 0.3333, 0.1667, 0.4513], ["Ga", 0.5, 0.5, 0.4513], ["Ga", 0.6667, 0.8333, 0.4513], ["Ga", 0.5, 0.0, 0.4513], ["Ga", 0.6667, 0.3333, 0.4513], ["Ga", 0.8333, 0.6667, 0.4513], ["Ga", 0.8333, 0.1667, 0.4513], ["N", 0.1667, 0.6667, 0.4387], ["N", 0.3333, 1.0, 0.4387], ["N", 0.1667, 0.1667, 0.4387], ["N", 0.3333, 0.5, 0.4387], ["N", 0.5, 0.8333, 0.4387], ["N", 0.5, 0.3333, 0.4387], ["N", 0.6667, 0.6667, 0.4387], ["N", 0.8333, 1.0, 0.4387], ["N", 0.6667, 0.1667, 0.4387], ["N", 0.8333, 0.5, 0.4387], ["N", 0.0, 0.8333, 0.4387], ["N", 1.0, 0.3333, 0.4387], ["Ga", 0.1667, 0.6667, 0.4], ["Ga", 0.3333, 1.0, 0.4], ["Ga", 0.1667, 0.1667, 0.4], ["Ga", 0.3333, 0.5, 0.4], ["Ga", 0.5, 0.8333, 0.4], ["Ga", 0.5, 0.3333, 0.4], ["Ga", 0.6667, 0.6667, 0.4], ["Ga", 0.8333, 1.0, 0.4], ["Ga", 0.6667, 0.1667, 0.4], ["Ga", 0.8333, 0.5, 0.4], ["Ga", 0.0, 0.8333, 0.4], ["Ga", 1.0, 0.3333, 0.4], ["N", 0.0, 0.5, 0.3874], ["N", 0.1667, 0.8333, 0.3874], ["N", 0.0, 0.0, 0.3874], ["N", 0.1667, 0.3333, 0.3874], ["N", 0.3333, 0.6667, 0.3874], ["N", 0.3333, 0.1667, 0.3874], ["N", 0.5, 0.5, 0.3874], ["N", 0.6667, 0.8333, 0.3874], ["N", 0.5, 0.0, 0.3874], ["N", 0.6667, 0.3333, 0.3874], ["N", 0.8333, 0.6667, 0.3874], ["N", 0.8333, 0.1667, 0.3874], ["Ga", 0.0, 0.5, 0.3488], ["Ga", 0.1667, 0.8333, 0.3488], ["Ga", 0.0, 0.0, 0.3488], ["Ga", 0.1667, 0.3333, 0.3488], ["Ga", 0.3333, 0.6667, 0.3488], ["Ga", 0.3333, 0.1667, 0.3488], ["Ga", 0.5, 0.5, 0.3488], ["Ga", 0.6667, 0.8333, 0.3488], ["Ga", 0.5, 0.0, 0.3488], ["Ga", 0.6667, 0.3333, 0.3488], ["Ga", 0.8333, 0.6667, 0.3488], ["Ga", 0.8333, 0.1667, 0.3488], ["N", 0.1667, 0.6667, 0.3361], ["N", 0.3333, 1.0, 0.3361], ["N", 0.1667, 0.1667, 0.3361], ["N", 0.3333, 0.5, 0.3361], ["N", 0.5, 0.8333, 0.3361], ["N", 0.5, 0.3333, 0.3361], ["N", 0.6667, 0.6667, 0.3361], ["N", 0.8333, 1.0, 0.3361], ["N", 0.6667, 0.1667, 0.3361], ["N", 0.8333, 0.5, 0.3361], ["N", 0.0, 0.8333, 0.3361], ["N", 1.0, 0.3333, 0.3361], ["H", 0.3333, 1.0, 0.316], ["H", 0.1667, 0.1667, 0.316], ["H", 0.3333, 0.5, 0.316], ["H", 0.5, 0.8333, 0.316], ["H", 0.6667, 0.6667, 0.316], ["H", 0.6667, 0.1667, 0.316], ["H", 0.8333, 0.5, 0.316], ["H", 0.0, 0.8333, 0.316], ["H", 1.0, 0.3333, 0.316], ["Ga", 0.995, 0.4973, 0.9983], ["Ga", 0.1667, 0.83, 0.0012], ["Ga", 0.0026, 0.0035, 0.001], ["Ga", 0.1656, 0.3319, 0.9999], ["Ga", 0.3306, 0.6613, 0.0036], ["Ga", 0.3316, 0.1648, 0.0019], ["Ga", 0.4976, 0.5006, 0.0011], ["Ga", 0.6724, 0.8337, 0.0011], ["Ga", 0.4949, 0.9893, 0.0005], ["Ga", 0.6656, 0.3337, 0.9988], ["Ga", 0.8331, 0.665, 0.0009], ["Ga", 0.8316, 0.1622, 0.9977], ["N", 0.1618, 0.6604, 0.0131], ["N", 0.3333, 0.9974, 0.0131], ["N", 0.1671, 0.1685, 0.0142], ["N", 0.3296, 0.4958, 0.0141], ["N", 0.5015, 0.8274, 0.0133], ["N", 0.5004, 0.3337, 0.012], ["N", 0.6668, 0.6647, 0.013], ["N", 0.8347, 0.0023, 0.0136], ["N", 0.6632, 0.1626, 0.0101], ["N", 0.8315, 0.497, 0.0131], ["N", 0.0009, 0.8336, 0.0122], ["N", 0.9964, 0.3309, 0.0107], ["Ga", 0.1649, 0.6651, 0.0517], ["Ga", 0.3334, 0.9997, 0.0516], ["Ga", 0.1665, 0.1672, 0.052], ["Ga", 0.3326, 0.4986, 0.0521], ["Ga", 0.501, 0.833, 0.0519], ["Ga", 0.5008, 0.3337, 0.0511], ["Ga", 0.6669, 0.6666, 0.0515], ["Ga", 0.8339, 0.0011, 0.0516], ["Ga", 0.667, 0.1666, 0.0503], ["Ga", 0.8334, 0.4994, 0.0513], ["Ga", 0.0001, 0.8337, 0.0512], ["Ga", 0.9994, 0.333, 0.0504], ["N", 0.0, 0.5, 0.0639], ["N", 0.1667, 0.8333, 0.0639], ["N", 0.0, 0.0, 0.0639], ["N", 0.1667, 0.3333, 0.0639], ["N", 0.3333, 0.6667, 0.0639], ["N", 0.3333, 0.1667, 0.0639], ["N", 0.5, 0.5, 0.0639], ["N", 0.6667, 0.8333, 0.0639], ["N", 0.5, 0.0, 0.0639], ["N", 0.6667, 0.3333, 0.0639], ["N", 0.8333, 0.6667, 0.0639], ["N", 0.8333, 0.1667, 0.0639], ["Ga", 0.0, 0.5, 0.1025], ["Ga", 0.1667, 0.8333, 0.1025], ["Ga", 0.0, 0.0, 0.1025], ["Ga", 0.1667, 0.3333, 0.1025], ["Ga", 0.3333, 0.6667, 0.1025], ["Ga", 0.3333, 0.1667, 0.1025], ["Ga", 0.5, 0.5, 0.1025], ["Ga", 0.6667, 0.8333, 0.1025], ["Ga", 0.5, 0.0, 0.1025], ["Ga", 0.6667, 0.3333, 0.1025], ["Ga", 0.8333, 0.6667, 0.1025], ["Ga", 0.8333, 0.1667, 0.1025], ["N", 0.1667, 0.6667, 0.1152], ["N", 0.3333, 1.0, 0.1152], ["N", 0.1667, 0.1667, 0.1152], ["N", 0.3333, 0.5, 0.1152], ["N", 0.5, 0.8333, 0.1152], ["N", 0.5, 0.3333, 0.1152], ["N", 0.6667, 0.6667, 0.1152], ["N", 0.8333, 1.0, 0.1152], ["N", 0.6667, 0.1667, 0.1152], ["N", 0.8333, 0.5, 0.1152], ["N", 0.0, 0.8333, 0.1152], ["N", 1.0, 0.3333, 0.1152], ["Ga", 0.1667, 0.6667, 0.1538], ["Ga", 0.3333, 1.0, 0.1538], ["Ga", 0.1667, 0.1667, 0.1538], ["Ga", 0.3333, 0.5, 0.1538], ["Ga", 0.5, 0.8333, 0.1538], ["Ga", 0.5, 0.3333, 0.1538], ["Ga", 0.6667, 0.6667, 0.1538], ["Ga", 0.8333, 1.0, 0.1538], ["Ga", 0.6667, 0.1667, 0.1538], ["Ga", 0.8333, 0.5, 0.1538], ["Ga", 0.0, 0.8333, 0.1538], ["Ga", 1.0, 0.3333, 0.1538], ["N", 0.0, 0.5, 0.1664], ["N", 0.1667, 0.8333, 0.1664], ["N", 0.0, 0.0, 0.1664], ["N", 0.1667, 0.3333, 0.1664], ["N", 0.3333, 0.6667, 0.1664], ["N", 0.3333, 0.1667, 0.1664], ["N", 0.5, 0.5, 0.1664], ["N", 0.6667, 0.8333, 0.1664], ["N", 0.5, 0.0, 0.1664], ["N", 0.6667, 0.3333, 0.1664], ["N", 0.8333, 0.6667, 0.1664], ["N", 0.8333, 0.1667, 0.1664], ["Ga", 0.0, 0.5, 0.2051], ["Ga", 0.1667, 0.8333, 0.2051], ["Ga", 0.0, 0.0, 0.2051], ["Ga", 0.1667, 0.3333, 0.2051], ["Ga", 0.3333, 0.6667, 0.2051], ["Ga", 0.3333, 0.1667, 0.2051], ["Ga", 0.5, 0.5, 0.2051], ["Ga", 0.6667, 0.8333, 0.2051], ["Ga", 0.5, 0.0, 0.2051], ["Ga", 0.6667, 0.3333, 0.2051], ["Ga", 0.8333, 0.6667, 0.2051], ["Ga", 0.8333, 0.1667, 0.2051], ["N", 0.1667, 0.6667, 0.2177], ["N", 0.3333, 1.0, 0.2177], ["N", 0.1667, 0.1667, 0.2177], ["N", 0.3333, 0.5, 0.2177], ["N", 0.5, 0.8333, 0.2177], ["N", 0.5, 0.3333, 0.2177], ["N", 0.6667, 0.6667, 0.2177], ["N", 0.8333, 1.0, 0.2177], ["N", 0.6667, 0.1667, 0.2177], ["N", 0.8333, 0.5, 0.2177], ["N", 0.0, 0.8333, 0.2177], ["N", 1.0, 0.3333, 0.2177], ["H", 0.3333, 1.0, 0.2378], ["H", 0.1667, 0.1667, 0.2378], ["H", 0.3333, 0.5, 0.2378], ["H", 0.5, 0.8333, 0.2378], ["H", 0.6667, 0.6667, 0.2378], ["H", 0.6667, 0.1667, 0.2378], ["H", 0.8333, 0.5, 0.2378], ["H", 0.0, 0.8333, 0.2378], ["H", 1.0, 0.3333, 0.2378], ["O", 0.8315, 0.1771, 0.5943], ["Si", 0.5376, 0.5078, 0.7127], ["O", 0.3593, 0.8851, 0.7507], ["Ba", 0.0535, 0.3745, 0.6217], ["O", 0.82, 0.5318, 0.9204], ["N", 0.7544, 0.2317, 0.8912], ["Si", 0.9772, 0.6685, 0.6005], ["Ba", 0.6555, 0.6703, 0.9275], ["O", 0.958, 0.6636, 0.6327], ["Ba", 0.628, 0.1576, 0.6219], ["Si", 0.7696, 0.0618, 0.6865], ["N", 0.0156, 0.0402, 0.9639], ["Ba", 0.4153, 0.716, 0.8808], ["Ba", 0.5564, 0.62, 0.819], ["N", 0.197, 0.3412, 0.9616], ["O", 0.6221, 0.4177, 0.6429], ["O", 0.7259, 0.3758, 0.7537], ["Ba", 0.3488, 0.0418, 0.8464], ["Si", 0.2499, 0.8429, 0.7749], ["Si", 0.6705, 0.5626, 0.662], ["N", 0.4864, 0.2467, 0.5854], ["O", 0.4623, 0.1572, 0.6652], ["O", 0.1835, 0.1146, 0.7676], ["Ba", 0.3502, 0.6413, 0.7421], ["O", 0.3086, 0.6035, 0.8362], ["Ba", 0.6362, 0.4128, 0.8797], ["O", 0.4602, 0.9258, 0.9654], ["N", 0.594, 0.4429, 0.6889], ["O", 0.5324, 0.8704, 0.6294], ["Si", 0.8508, 0.9999, 0.9517], ["O", 0.9842, 0.5293, 0.5916], ["Si", 0.678, 0.1396, 0.8627], ["O", 0.1859, 0.8036, 0.9653], ["Ba", 0.6296, 0.1012, 0.7469], ["O", 0.6457, 0.483, 0.792], ["O", 0.998, 0.4603, 0.6862], ["O", 0.2567, 0.1875, 0.7063], ["O", 0.802, 0.118, 0.6569], ["O", 0.326, 0.2157, 0.8136], ["O", 0.0735, 0.7239, 0.6792], ["O", 0.626, 0.6806, 0.7096], ["O", 0.8778, 0.1937, 0.7069], ["O", 0.7291, 0.8703, 0.8137], ["O", 0.9602, 0.4894, 0.9616], ["O", 0.3571, 0.5381, 0.9211], ["Si", 0.2011, 0.1557, 0.8908], ["Si", 0.599, 0.3934, 0.7654], ["Ba", 0.8538, 0.9434, 0.8676], ["O", 0.3581, 0.6763, 0.5907], ["Si", 0.3312, 0.5044, 0.9516], ["O", 0.8247, 0.131, 0.9602], ["Si", 0.8098, 0.0447, 0.8124], ["O", 0.8902, 0.8024, 0.7254], ["Ba", 0.2279, 0.0735, 0.6143], ["O", 0.1293, 0.3191, 0.6835], ["O", 0.8049, 0.9295, 0.6891], ["O", 0.615, 0.2305, 0.8466], ["O", 0.0888, 0.7676, 0.7656], ["O", 0.0729, 0.4624, 0.8076], ["O", 0.3636, 0.2357, 0.8815], ["O", 0.1074, 0.2248, 0.8821], ["Ba", 0.069, 0.2687, 0.7699], ["Si", 0.3148, 0.144, 0.7854], ["O", 0.3183, 0.8112, 0.9216], ["O", 0.3154, 0.525, 0.7877], ["Si", 0.318, 0.7953, 0.9527], ["O", 0.6339, 0.6712, 0.8752], ["O", 0.4671, 0.2302, 0.7692], ["O", 0.683, 0.3615, 0.9621], ["O", 0.0102, 0.0093, 0.5916], ["Ba", 0.9456, 0.8912, 0.7758], ["O", 0.1255, 0.9913, 0.8815], ["Si", 0.1375, 0.616, 0.6779], ["O", 0.5486, 0.471, 0.743], ["Si", 0.9836, 0.7624, 0.6583], ["O", 0.4772, 0.5348, 0.9658], ["N", 0.7824, 0.1145, 0.8411], ["O", 0.5918, 0.6337, 0.6482], ["Si", 0.2709, 0.3129, 0.6895], ["N", 0.7929, 0.1197, 0.7844], ["O", 0.3081, 0.6424, 0.9646], ["Ba", 0.0594, 0.8496, 0.9267], ["O", 0.2215, 0.3458, 0.5925], ["O", 0.4802, 0.9571, 0.5875], ["O", 0.5347, 0.9918, 0.8729], ["O", 0.8404, 0.9608, 0.9208], ["O", 0.6152, 0.9975, 0.6989], ["Si", 0.2363, 0.5831, 0.8071], ["O", 0.2948, 0.9855, 0.793], ["Ba", 0.4833, 0.4999, 0.6043], ["Si", 0.4982, 0.3136, 0.6653], ["Si", 0.4928, 0.8265, 0.5992], ["O", 0.1901, 0.1486, 0.9232], ["O", 0.8363, 0.6469, 0.9646], ["Si", 0.1791, 0.1778, 0.9541], ["O", 0.627, 0.8119, 0.5879], ["Ba", 0.4681, 0.7497, 0.671], ["O", 0.9771, 0.081, 0.8143], ["O", 0.2688, 0.7364, 0.7953], ["O", 0.3521, 0.324, 0.6608], ["O", 0.0831, 0.4134, 0.7305], ["N", 0.8238, 0.6974, 0.6744], ["Ba", 0.1698, 0.3009, 0.8355], ["O", 0.1213, 0.8078, 0.5911], ["O", 0.725, 0.8574, 0.9658], ["O", 0.3032, 0.1552, 0.9662], ["O", 0.8348, 0.6622, 0.5895], ["O", 0.3754, 0.4655, 0.7057], ["O", 0.0634, 0.9253, 0.6533], ["Ba", 0.9352, 0.5844, 0.7295], ["Si", 0.8252, 0.5032, 0.9515], ["Ba", 0.8016, 0.3412, 0.8083], ["O", 0.2459, 0.6838, 0.7021], ["Ba", 0.9828, 0.3209, 0.9155], ["O", 0.2056, 0.6046, 0.6515], ["Si", 0.0221, 0.3437, 0.7024], ["Ba", 0.2794, 0.9784, 0.7017], ["Si", 0.7963, 0.788, 0.7005], ["Ba", 0.5566, 0.0993, 0.9244], ["Ba", 0.8203, 0.934, 0.6244]]}, "structure_after_r2scan": {"lattice_angstrom": [[9.567, 5.524, 0.0], [-9.567, 5.524, 0.0], [0.0, 0.0, 50.662]], "sites_fractional": [["Ga", 0.9944, 0.4975, 0.5545], ["Ga", 0.1633, 0.8322, 0.5539], ["Ga", 0.008, 0.0045, 0.5564], ["Ga", 0.1732, 0.3322, 0.5574], ["Ga", 0.3346, 0.6696, 0.5542], ["Ga", 0.3559, 0.1837, 0.5554], ["Ga", 0.5005, 0.5026, 0.5424], ["Ga", 0.6679, 0.8389, 0.5521], ["Ga", 0.4985, 0.0004, 0.5525], ["Ga", 0.6409, 0.3225, 0.557], ["Ga", 0.8339, 0.6661, 0.5531], ["Ga", 0.8348, 0.1693, 0.5581], ["N", 0.1655, 0.6652, 0.5419], ["N", 0.3304, 0.0006, 0.5419], ["N", 0.1773, 0.1708, 0.5426], ["N", 0.3322, 0.5033, 0.5409], ["N", 0.4991, 0.8333, 0.5397], ["N", 0.5023, 0.3403, 0.5362], ["N", 0.6702, 0.6716, 0.5407], ["N", 0.8386, 0.0049, 0.5424], ["N", 0.6673, 0.1689, 0.5424], ["N", 0.8232, 0.4916, 0.5424], ["N", 0.9989, 0.834, 0.5409], ["N", 0.0047, 0.3348, 0.5434], ["Ga", 0.166, 0.6666, 0.5031], ["Ga", 0.3324, 0.0, 0.5032], ["Ga", 0.1688, 0.1675, 0.5041], ["Ga", 0.3285, 0.4997, 0.5019], ["Ga", 0.4995, 0.8335, 0.5021], ["Ga", 0.5003, 0.3307, 0.4996], ["Ga", 0.6709, 0.6706, 0.5013], ["Ga", 0.8359, 0.0028, 0.5037], ["Ga", 0.6681, 0.1678, 0.5038], ["Ga", 0.8308, 0.4972, 0.5037], ["Ga", 0.0007, 0.8349, 0.5029], ["Ga", 0.0003, 0.3328, 0.5042], ["N", 0.0, 0.5, 0.4899], ["N", 0.1667, 0.8333, 0.4899], ["N", 0.0, 0.0, 0.4899], ["N", 0.1667, 0.3333, 0.4899], ["N", 0.3333, 0.6667, 0.4899], ["N", 0.3333, 0.1667, 0.4899], ["N", 0.5, 0.5, 0.4899], ["N", 0.6667, 0.8333, 0.4899], ["N", 0.5, 0.0, 0.4899], ["N", 0.6667, 0.3333, 0.4899], ["N", 0.8333, 0.6667, 0.4899], ["N", 0.8333, 0.1667, 0.4899], ["Ga", 0.0, 0.5, 0.4513], ["Ga", 0.1667, 0.8333, 0.4513], ["Ga", 0.0, 0.0, 0.4513], ["Ga", 0.1667, 0.3333, 0.4513], ["Ga", 0.3333, 0.6667, 0.4513], ["Ga", 0.3333, 0.1667, 0.4513], ["Ga", 0.5, 0.5, 0.4513], ["Ga", 0.6667, 0.8333, 0.4513], ["Ga", 0.5, 0.0, 0.4513], ["Ga", 0.6667, 0.3333, 0.4513], ["Ga", 0.8333, 0.6667, 0.4513], ["Ga", 0.8333, 0.1667, 0.4513], ["N", 0.1667, 0.6667, 0.4387], ["N", 0.3333, 1.0, 0.4387], ["N", 0.1667, 0.1667, 0.4387], ["N", 0.3333, 0.5, 0.4387], ["N", 0.5, 0.8333, 0.4387], ["N", 0.5, 0.3333, 0.4387], ["N", 0.6667, 0.6667, 0.4387], ["N", 0.8333, 1.0, 0.4387], ["N", 0.6667, 0.1667, 0.4387], ["N", 0.8333, 0.5, 0.4387], ["N", 0.0, 0.8333, 0.4387], ["N", 1.0, 0.3333, 0.4387], ["Ga", 0.1667, 0.6667, 0.4], ["Ga", 0.3333, 1.0, 0.4], ["Ga", 0.1667, 0.1667, 0.4], ["Ga", 0.3333, 0.5, 0.4], ["Ga", 0.5, 0.8333, 0.4], ["Ga", 0.5, 0.3333, 0.4], ["Ga", 0.6667, 0.6667, 0.4], ["Ga", 0.8333, 1.0, 0.4], ["Ga", 0.6667, 0.1667, 0.4], ["Ga", 0.8333, 0.5, 0.4], ["Ga", 0.0, 0.8333, 0.4], ["Ga", 1.0, 0.3333, 0.4], ["N", 0.0, 0.5, 0.3874], ["N", 0.1667, 0.8333, 0.3874], ["N", 0.0, 0.0, 0.3874], ["N", 0.1667, 0.3333, 0.3874], ["N", 0.3333, 0.6667, 0.3874], ["N", 0.3333, 0.1667, 0.3874], ["N", 0.5, 0.5, 0.3874], ["N", 0.6667, 0.8333, 0.3874], ["N", 0.5, 0.0, 0.3874], ["N", 0.6667, 0.3333, 0.3874], ["N", 0.8333, 0.6667, 0.3874], ["N", 0.8333, 0.1667, 0.3874], ["Ga", 0.0, 0.5, 0.3488], ["Ga", 0.1667, 0.8333, 0.3488], ["Ga", 0.0, 0.0, 0.3488], ["Ga", 0.1667, 0.3333, 0.3488], ["Ga", 0.3333, 0.6667, 0.3488], ["Ga", 0.3333, 0.1667, 0.3488], ["Ga", 0.5, 0.5, 0.3488], ["Ga", 0.6667, 0.8333, 0.3488], ["Ga", 0.5, 0.0, 0.3488], ["Ga", 0.6667, 0.3333, 0.3488], ["Ga", 0.8333, 0.6667, 0.3488], ["Ga", 0.8333, 0.1667, 0.3488], ["N", 0.1667, 0.6667, 0.3361], ["N", 0.3333, 1.0, 0.3361], ["N", 0.1667, 0.1667, 0.3361], ["N", 0.3333, 0.5, 0.3361], ["N", 0.5, 0.8333, 0.3361], ["N", 0.5, 0.3333, 0.3361], ["N", 0.6667, 0.6667, 0.3361], ["N", 0.8333, 1.0, 0.3361], ["N", 0.6667, 0.1667, 0.3361], ["N", 0.8333, 0.5, 0.3361], ["N", 0.0, 0.8333, 0.3361], ["N", 1.0, 0.3333, 0.3361], ["H", 0.3333, 1.0, 0.316], ["H", 0.1667, 0.1667, 0.316], ["H", 0.3333, 0.5, 0.316], ["H", 0.5, 0.8333, 0.316], ["H", 0.6667, 0.6667, 0.316], ["H", 0.6667, 0.1667, 0.316], ["H", 0.8333, 0.5, 0.316], ["H", 0.0, 0.8333, 0.316], ["H", 1.0, 0.3333, 0.316], ["Ga", 0.9963, 0.4983, 0.9982], ["Ga", 0.1674, 0.8302, 0.0009], ["Ga", 0.003, 0.0042, 0.0], ["Ga", 0.1667, 0.3323, 0.9994], ["Ga", 0.3316, 0.6617, 0.0033], ["Ga", 0.3311, 0.1645, 0.0014], ["Ga", 0.4983, 0.5009, 0.0005], ["Ga", 0.6727, 0.8338, 0.0008], ["Ga", 0.4953, 0.9899, 0.0001], ["Ga", 0.6669, 0.3353, 0.9984], ["Ga", 0.8342, 0.6658, 0.0007], ["Ga", 0.832, 0.1634, 0.9982], ["N", 0.1633, 0.6611, 0.0132], ["N", 0.3338, 0.9978, 0.013], ["N", 0.1667, 0.1686, 0.014], ["N", 0.3307, 0.4963, 0.0139], ["N", 0.5022, 0.828, 0.0133], ["N", 0.5005, 0.3338, 0.0118], ["N", 0.6674, 0.6649, 0.0128], ["N", 0.8356, 0.0025, 0.0135], ["N", 0.6633, 0.1635, 0.0103], ["N", 0.8328, 0.498, 0.0131], ["N", 0.002, 0.8349, 0.012], ["N", 0.9979, 0.332, 0.0108], ["Ga", 0.165, 0.6652, 0.0516], ["Ga", 0.3335, 0.9998, 0.0514], ["Ga", 0.1662, 0.1671, 0.0517], ["Ga", 0.3326, 0.4986, 0.0519], ["Ga", 0.501, 0.833, 0.0517], ["Ga", 0.5007, 0.3337, 0.0508], ["Ga", 0.6669, 0.6665, 0.0513], ["Ga", 0.8342, 0.0011, 0.0514], ["Ga", 0.6667, 0.1667, 0.0502], ["Ga", 0.8335, 0.4995, 0.0512], ["Ga", 0.0002, 0.8341, 0.051], ["Ga", 0.9997, 0.3332, 0.0503], ["N", 0.0, 0.5, 0.0639], ["N", 0.1667, 0.8333, 0.0639], ["N", 0.0, 0.0, 0.0639], ["N", 0.1667, 0.3333, 0.0639], ["N", 0.3333, 0.6667, 0.0639], ["N", 0.3333, 0.1667, 0.0639], ["N", 0.5, 0.5, 0.0639], ["N", 0.6667, 0.8333, 0.0639], ["N", 0.5, 0.0, 0.0639], ["N", 0.6667, 0.3333, 0.0639], ["N", 0.8333, 0.6667, 0.0639], ["N", 0.8333, 0.1667, 0.0639], ["Ga", 0.0, 0.5, 0.1025], ["Ga", 0.1667, 0.8333, 0.1025], ["Ga", 0.0, 0.0, 0.1025], ["Ga", 0.1667, 0.3333, 0.1025], ["Ga", 0.3333, 0.6667, 0.1025], ["Ga", 0.3333, 0.1667, 0.1025], ["Ga", 0.5, 0.5, 0.1025], ["Ga", 0.6667, 0.8333, 0.1025], ["Ga", 0.5, 0.0, 0.1025], ["Ga", 0.6667, 0.3333, 0.1025], ["Ga", 0.8333, 0.6667, 0.1025], ["Ga", 0.8333, 0.1667, 0.1025], ["N", 0.1667, 0.6667, 0.1152], ["N", 0.3333, 1.0, 0.1152], ["N", 0.1667, 0.1667, 0.1152], ["N", 0.3333, 0.5, 0.1152], ["N", 0.5, 0.8333, 0.1152], ["N", 0.5, 0.3333, 0.1152], ["N", 0.6667, 0.6667, 0.1152], ["N", 0.8333, 1.0, 0.1152], ["N", 0.6667, 0.1667, 0.1152], ["N", 0.8333, 0.5, 0.1152], ["N", 0.0, 0.8333, 0.1152], ["N", 1.0, 0.3333, 0.1152], ["Ga", 0.1667, 0.6667, 0.1538], ["Ga", 0.3333, 1.0, 0.1538], ["Ga", 0.1667, 0.1667, 0.1538], ["Ga", 0.3333, 0.5, 0.1538], ["Ga", 0.5, 0.8333, 0.1538], ["Ga", 0.5, 0.3333, 0.1538], ["Ga", 0.6667, 0.6667, 0.1538], ["Ga", 0.8333, 1.0, 0.1538], ["Ga", 0.6667, 0.1667, 0.1538], ["Ga", 0.8333, 0.5, 0.1538], ["Ga", 0.0, 0.8333, 0.1538], ["Ga", 1.0, 0.3333, 0.1538], ["N", 0.0, 0.5, 0.1664], ["N", 0.1667, 0.8333, 0.1664], ["N", 0.0, 0.0, 0.1664], ["N", 0.1667, 0.3333, 0.1664], ["N", 0.3333, 0.6667, 0.1664], ["N", 0.3333, 0.1667, 0.1664], ["N", 0.5, 0.5, 0.1664], ["N", 0.6667, 0.8333, 0.1664], ["N", 0.5, 0.0, 0.1664], ["N", 0.6667, 0.3333, 0.1664], ["N", 0.8333, 0.6667, 0.1664], ["N", 0.8333, 0.1667, 0.1664], ["Ga", 0.0, 0.5, 0.2051], ["Ga", 0.1667, 0.8333, 0.2051], ["Ga", 0.0, 0.0, 0.2051], ["Ga", 0.1667, 0.3333, 0.2051], ["Ga", 0.3333, 0.6667, 0.2051], ["Ga", 0.3333, 0.1667, 0.2051], ["Ga", 0.5, 0.5, 0.2051], ["Ga", 0.6667, 0.8333, 0.2051], ["Ga", 0.5, 0.0, 0.2051], ["Ga", 0.6667, 0.3333, 0.2051], ["Ga", 0.8333, 0.6667, 0.2051], ["Ga", 0.8333, 0.1667, 0.2051], ["N", 0.1667, 0.6667, 0.2177], ["N", 0.3333, 1.0, 0.2177], ["N", 0.1667, 0.1667, 0.2177], ["N", 0.3333, 0.5, 0.2177], ["N", 0.5, 0.8333, 0.2177], ["N", 0.5, 0.3333, 0.2177], ["N", 0.6667, 0.6667, 0.2177], ["N", 0.8333, 1.0, 0.2177], ["N", 0.6667, 0.1667, 0.2177], ["N", 0.8333, 0.5, 0.2177], ["N", 0.0, 0.8333, 0.2177], ["N", 1.0, 0.3333, 0.2177], ["H", 0.3333, 1.0, 0.2378], ["H", 0.1667, 0.1667, 0.2378], ["H", 0.3333, 0.5, 0.2378], ["H", 0.5, 0.8333, 0.2378], ["H", 0.6667, 0.6667, 0.2378], ["H", 0.6667, 0.1667, 0.2378], ["H", 0.8333, 0.5, 0.2378], ["H", 0.0, 0.8333, 0.2378], ["H", 1.0, 0.3333, 0.2378], ["O", 0.8384, 0.1789, 0.5938], ["Si", 0.554, 0.521, 0.7129], ["O", 0.3714, 0.893, 0.7515], ["Ba", 0.0547, 0.3764, 0.6236], ["O", 0.8287, 0.539, 0.9204], ["N", 0.7646, 0.2412, 0.8886], ["Si", 0.9836, 0.6662, 0.6004], ["Ba", 0.6561, 0.6693, 0.9263], ["O", 0.9707, 0.6614, 0.6327], ["Ba", 0.6398, 0.1638, 0.6228], ["Si", 0.796, 0.0743, 0.6857], ["N", 0.0126, 0.0387, 0.9625], ["Ba", 0.4165, 0.715, 0.8799], ["Ba", 0.5556, 0.622, 0.8192], ["N", 0.197, 0.3404, 0.9612], ["O", 0.6333, 0.4263, 0.6432], ["O", 0.727, 0.383, 0.7531], ["Ba", 0.3513, 0.0451, 0.8457], ["Si", 0.2587, 0.8482, 0.7751], ["Si", 0.6792, 0.5684, 0.6623], ["N", 0.4917, 0.2514, 0.5853], ["O", 0.4709, 0.1632, 0.6631], ["O", 0.1865, 0.0978, 0.7641], ["Ba", 0.3584, 0.6472, 0.7435], ["O", 0.3006, 0.6025, 0.8367], ["Ba", 0.635, 0.3987, 0.8803], ["O", 0.4589, 0.9229, 0.9654], ["N", 0.6048, 0.4484, 0.6895], ["O", 0.5414, 0.8773, 0.63], ["Si", 0.8477, 0.002, 0.9518], ["O", 0.9861, 0.5252, 0.5911], ["Si", 0.6867, 0.143, 0.861], ["O", 0.1856, 0.8019, 0.9653], ["Ba", 0.635, 0.1081, 0.744], ["O", 0.6502, 0.4906, 0.792], ["O", 0.0089, 0.4689, 0.6865], ["O", 0.2784, 0.2165, 0.7077], ["O", 0.8304, 0.1347, 0.6562], ["O", 0.3126, 0.2139, 0.8115], ["O", 0.0882, 0.7336, 0.679], ["O", 0.6551, 0.6935, 0.7107], ["O", 0.9021, 0.2022, 0.7066], ["O", 0.7302, 0.8709, 0.8113], ["O", 0.9637, 0.4928, 0.9617], ["O", 0.3568, 0.5371, 0.9207], ["Si", 0.1927, 0.1515, 0.8898], ["Si", 0.6011, 0.4002, 0.7655], ["Ba", 0.8486, 0.9491, 0.8666], ["O", 0.3677, 0.6827, 0.5908], ["Si", 0.3313, 0.5029, 0.9512], ["O", 0.8234, 0.1327, 0.9612], ["Si", 0.8128, 0.0473, 0.81], ["O", 0.9281, 0.8262, 0.7224], ["Ba", 0.2459, 0.0544, 0.6153], ["O", 0.1491, 0.3393, 0.6832], ["O", 0.8272, 0.9391, 0.6872], ["O", 0.6113, 0.2251, 0.8455], ["O", 0.1015, 0.7804, 0.7635], ["O", 0.0715, 0.462, 0.8064], ["O", 0.3484, 0.2376, 0.8775], ["O", 0.0893, 0.2106, 0.8819], ["Ba", 0.0758, 0.2647, 0.769], ["Si", 0.3146, 0.1423, 0.7842], ["O", 0.3163, 0.805, 0.9215], ["O", 0.3189, 0.5275, 0.7886], ["Si", 0.3172, 0.7933, 0.9527], ["O", 0.6331, 0.6775, 0.8754], ["O", 0.4688, 0.2371, 0.7693], ["O", 0.6874, 0.3676, 0.9621], ["O", 0.0302, 0.0132, 0.5916], ["Ba", 0.9375, 0.8847, 0.7764], ["O", 0.1214, 0.9856, 0.8817], ["Si", 0.1517, 0.6256, 0.6786], ["O", 0.5506, 0.4799, 0.7436], ["Si", 0.9941, 0.7633, 0.6577], ["O", 0.4778, 0.5332, 0.9653], ["N", 0.7875, 0.1174, 0.8387], ["O", 0.6004, 0.6416, 0.6495], ["Si", 0.2917, 0.3368, 0.6896], ["N", 0.8031, 0.1223, 0.7813], ["O", 0.309, 0.641, 0.9645], ["Ba", 0.0653, 0.8462, 0.9256], ["O", 0.2192, 0.3555, 0.5923], ["O", 0.4862, 0.9623, 0.588], ["O", 0.5488, 0.9892, 0.8717], ["O", 0.8215, 0.9725, 0.9205], ["O", 0.642, 0.0107, 0.6976], ["Si", 0.2344, 0.5822, 0.8072], ["O", 0.3033, 0.9894, 0.7934], ["Ba", 0.4738, 0.4959, 0.6072], ["Si", 0.5089, 0.3191, 0.6657], ["Si", 0.5016, 0.8327, 0.5998], ["O", 0.1947, 0.1536, 0.9223], ["O", 0.8401, 0.6511, 0.9645], ["Si", 0.1774, 0.1767, 0.9532], ["O", 0.6366, 0.8211, 0.5882], ["Ba", 0.4837, 0.7674, 0.673], ["O", 0.9796, 0.0773, 0.8126], ["O", 0.268, 0.7357, 0.7951], ["O", 0.3668, 0.3375, 0.6609], ["O", 0.0959, 0.4241, 0.7311], ["N", 0.8362, 0.6997, 0.6739], ["Ba", 0.1626, 0.2979, 0.8357], ["O", 0.1284, 0.8032, 0.5905], ["O", 0.7236, 0.8572, 0.9656], ["O", 0.2966, 0.1498, 0.9661], ["O", 0.8439, 0.6654, 0.5896], ["O", 0.3975, 0.4927, 0.7044], ["O", 0.0643, 0.9248, 0.6517], ["Ba", 0.9425, 0.5824, 0.7294], ["Si", 0.8298, 0.5079, 0.9515], ["Ba", 0.7996, 0.3345, 0.8067], ["O", 0.254, 0.6876, 0.7036], ["Ba", 0.9873, 0.3273, 0.9139], ["O", 0.2203, 0.6125, 0.6523], ["Si", 0.0396, 0.3566, 0.7026], ["Ba", 0.2181, 0.9738, 0.7142], ["Si", 0.8192, 0.7988, 0.6991], ["Ba", 0.5978, 0.0663, 0.9221], ["Ba", 0.8369, 0.9418, 0.624]]}, "definitions": "The barrier for holes is the channel's valence edge less the insulator's, and that for electrons is the insulator's conduction edge less the channel's. By our own rule, the glass's valence edge passes over one filled level for every 20 anions, which in oxides usually puts it 0.2 to 0.7 eV under the highest, and with nitrogen can put it further. Its conduction edge passes over up to as many empty levels that are spread over fewer than ten atoms.", "run_times": ["r²SCAN and HSE06 on the channel's crystal (4 atoms): 11 s on 16 vCPUs (Intel Xeon).", "melt, quench and vibrations of the glass with PET-MAD, 6 runs (102 atoms): 1,307 to 1,697 s each on 4 vCPUs (AMD EPYC).", "r²SCAN relaxation of the glass in the DFT code, 6 runs (102 atoms): 195 to 742 s each on 16 vCPUs (Intel Xeon).", "levels of the glass in the DFT code, once with HSE06 and twice with dielectric-dependent PBE0, 6 runs (102 atoms): 338 to 494 s each on 16 vCPUs (Intel Xeon).", "melt and quench of the insulator on the channel with PET-MAD, 10 runs (288 atoms): 1,045 to 1,647 s each on 16 vCPUs (AMD EPYC).", "r²SCAN relaxation of the stack in the DFT code, 10 runs (378 atoms): 562 to 1,182 s each on 16 vCPUs (AMD EPYC, Intel Xeon)."]}